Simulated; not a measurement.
{"formula": "V2WRh5", "space_group": "Pbam", "property": "optical response and colour of a metal", "method": {"name": "r²SCAN", "program": "dft", "known_error": "In our tests on 21 metals, its reflectance near 633 nm missed the measured one by 4 percentage points in the median, but by 19 to 28 in copper, TiN and AuAl₂, and in an earlier test by 38 in VN."}, "notes": ["The spectrum is that of independent particles, without local fields or spin–orbit coupling. The free electrons' damping isn't calculated, but taken as 0.1 eV. The transitions between bands are smeared by 0.1 eV, and their lifetimes, which would smooth peaks and dips, are left out.", "A reflectance is a flat surface's at normal incidence, and the colour is that of its mirror reflection in daylight. They and ε are means over polarisations. The film is free-standing and has that mean ε, and the sunlight is AM1.5G. The sphere is far smaller than the wavelength, and a value for a range is a mean over photon energy.", "The lowest plasmon is taken as the first energy at which ε₁ rises through zero with an ε₂ under 2, or under 5 if that zero is sharp. The strongest peak of energy loss can lie far higher. Over 8 eV ε₁ often grazes zero, so the plasmon can be many eV wide, and another zero could have counted. Its energy hasn't been tested against measurement."], "structure": {"cell": {"a": 5.393, "b": 10.794, "c": 3.786}, "sites": [["V", "4g", 0.2346, 0.3704, 0], ["W", "2b", 0, 0, 0.5], ["Rh", "2d", 0, 0.5, 0.5], ["Rh", "4g", 0.2434, 0.1227, 0], ["Rh", "4h", 0.0122, 0.752, 0.5]], "relaxed_in": "r²SCAN", "starting_structure": "a calculated one from the Alexandria database"}, "values": {"unscreened_plasma_energy_of_free_electrons_eV": 4.45, "least_unscreened_plasma_energy_over_polarisations_eV": 3.91, "polarisation_of_plasmon_and_onset": "along c", "lowest_plasmon_eV": 10.02, "interband_onset_eV": null, "reflectance_percent": {"450 nm": 67, "550 nm": 68, "633 nm": 68, "650 nm": 68}, "permittivity_at_633_nm": {"ε1": -8.5, "ε2": 42}, "interband_ε2": {"0.5 eV": 105, "0.75 eV": 110, "1 eV": 92, "1.25 eV": 72, "1.5 eV": 55, "2 eV": 41, "3 eV": 25, "5 eV": 8.8}, "plasmonic_quality_−ε1/ε2_at_633_nm": 0.2, "colour_CIELAB": {"L*": 86, "a*": 0, "b*": 1, "C*": 1}, "sunlight_absorbed_by_an_opaque_piece_percent": 29, "daylight_through_a_10_nm_film_percent": 10, "width_of_hyperbolic_range_eV": 0.0, "absorption_of_a_small_sphere_in_water_um2_per_um3": {"400 to 700 nm": 7.7, "700 to 1350 nm": 2.3}, "mean_interband_ε2_from_800_to_2500_nm": 87}, "ground_state": {"method": "r²SCAN", "program": "dft", "energy_above_hull_meV_per_atom": 52, "magnetic_order": "none"}, "notes_on_the_results": {"notes": ["The free electrons' plasma energy is 4.45 eV (4.5 along a, 3.9 along b and 4.9 along c). The plasmon is given for light polarised along c, where the crystal conducts best. That polarisation's ε₁ first rises through zero at 0.57 eV, but with an ε₂ of 94 that is too damped to count as a plasmon. The lowest zero that is sharp, or has little loss, is the plasmon at 10.02 eV.", "For light polarised along c, the ε₂ of the transitions between bands is already over 1 at 0.3 eV, the lowest energy that is looked at, so no onset is given. A clear window, in which it stays under 1 just above the plasmon, is looked for only where the plasmon lies under 5 eV.", "At 633 nm, depending on the polarisation, it reflects 66% along a, 69% along b and 71% along c, a contrast of 5 points.", "The absorption of a small sphere of it in water has no strong, clear peak between 0.5 and 5 eV, but rises to 48 μm² per μm³ by 5 eV. The sphere's plasmon needs ε₁ near −3.5 and a small ε₂.", "From 0.77 eV to 1.07 eV, ε₁ is negative for one polarisation and positive for another, and that is the widest of several such stretches. But to count as hyperbolic it has to be larger in size than ε₂ in both, and no such range is 0.05 eV wide. Within that stretch it comes nearest at 0.95 eV, where ε is −13 + 105i along a, −9.1 + 88i along b and 13 + 103i along c."]}, "run_times": {"this_property": ["r²SCAN single point with independent-particle optics (16 atoms, 270 k-points, 135-point k-mesh for the optics, 279 bands, k·p interpolation between the k-points): 4.9 min on 4 vCPUs (Intel Xeon)."]}}